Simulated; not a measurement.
{"formula": "C13H15NO2", "space_group": "P-1", "property": "orbital make-up of the electronic states", "method": {"name": "r²SCAN+rVV10, with Löwdin's projections of the states", "program": "our DFT code", "known_error": "In our tests on 61 crystals, our DFT code and VASP agreed within 0.05 eV on a centre and 1 point on a share nine times in ten, but another choice of orbitals often changes a share by 10 to 60% of itself, and typically moves a centre by 0.1 eV, or by 0.3 for an early metal's d and 0.7 for a metal's p."}, "notes": ["Our DFT code projects the states on free atoms' orbitals, made orthogonal by Löwdin's method, and our own script averages over energy, so counts and shares are approximate.", "A shell's centre is the mean energy of the middle 80% of its filled states, over all its element's atoms, and its marks are the means around their 10% and 90% points. Its count includes its share of the bonds, so a formally empty shell has one too.", "What a shell has below the lowest energy that is counted, as in the 2s bands of N, O and F, is left out, so its count can be short.", "Energies are from the valence-band top, and states are counted down to −12 eV. A shell may have gaps between its marks, so its centre is a mean and needn't be a level. Weight in a distant band can pull a mark far out, and the centre too.", "The shares of the highest filled and the lowest empty state are means over any states that are degenerate with them. Those within 0.3 eV can differ, since a flatter band nearby can outweigh that state.", "The rest of the states lies in shells that aren't named, such as most elements' outer s, or in no orbital, as between the atoms.", "The remaining notes are on the crystal's structure and ground state.", "In a crystal of molecules, the gap in r²SCAN+rVV10 was typically 35 to 45% narrower than by G₀W₀ in our tests."], "structure": {"cell": {"a": 6.451, "b": 8.774, "c": 9.838, "alpha": 72.44, "beta": 86.11, "gamma": 82.56}, "sites": [["C", "2i", -0.0033, 0.1431, 0.1639], ["C", "2i", 0.083, 0.7219, 0.1511], ["C", "2i", 0.053, 0.038, 0.2955], ["C", "2i", 0.0887, 0.4484, 0.328], ["C", "2i", 0.082, 0.3024, 0.9141], ["C", "2i", 0.1445, 0.5389, 0.6957], ["C", "2i", 0.1662, 0.6132, 0.2891], ["C", "2i", 0.1465, 0.1904, 0.0542], ["C", "2i", 0.1974, 0.44, 0.8448], ["C", "2i", 0.262, 0.9759, 0.3206], ["C", "2i", 0.3543, 0.1261, 0.0813], ["C", "2i", 0.4136, 0.0191, 0.2124], ["C", "2i", 0.4883, 0.1987, 0.5199], ["H", "2i", 0.0628, 0.995, 0.6189], ["H", "2i", 0.122, 0.6713, 0.3731], ["H", "2i", 0.1207, 0.3809, 0.4391], ["H", "2i", 0.1654, 0.8066, 0.8535], ["H", "2i", 0.1588, 0.8297, 0.1014], ["H", "2i", 0.1727, 0.3787, 0.2619], ["H", "2i", 0.1941, 0.6579, 0.674], ["H", "2i", 0.2344, 0.4823, 0.6211], ["H", "2i", 0.3376, 0.6012, 0.2824], ["H", "2i", 0.3798, 0.1086, 0.5341], ["H", "2i", 0.4235, 0.0287, 0.7718], ["H", "2i", 0.4397, 0.272, 0.5915], ["H", "2i", 0.4735, 0.159, -0.0019], ["H", "2i", 0.4563, 0.3992, 0.0849], ["H", "2i", 0.4886, 0.2741, 0.4096], ["O", "2i", 0.3028, 0.875, 0.4536], ["O", "2i", 0.4449, 0.5998, 0.842], ["N", "2i", 0.3406, 0.4689, 0.9159]], "relaxed_in": "r²SCAN+rVV10", "starting_structure": "a measured one from the Crystallography Open Database"}, "values": {"filled_shells": {"C 2p": {"electrons_per_atom": 2.8, "centre_eV": -5.05, "lower_mark_eV": -9.3, "upper_mark_eV": -1.4}, "H 1s": {"electrons_per_atom": 0.7, "centre_eV": -5.64, "lower_mark_eV": -9.7, "upper_mark_eV": -2.8}, "O 2p": {"electrons_per_atom": 4.3, "centre_eV": -4.86, "lower_mark_eV": -8.6, "upper_mark_eV": -1.0}, "N 2p": {"electrons_per_atom": 3.2, "centre_eV": -4.5, "lower_mark_eV": -8.4, "upper_mark_eV": -0.8}}, "shares_within_0.3_eV_of_the_valence_band_top_percent": {"C 2p": 68, "O 2p": 18, "N 2p": 9, "H 1s": 4, "the rest": 1}, "shares_within_0.3_eV_of_the_conduction_band_bottom_percent": {"C 2p": 64, "N 2p": 23, "O 2p": 5, "H 1s": 4, "the rest": 4}, "shares_of_the_highest_filled_state_percent": {"C 2p": 68, "O 2p": 19, "N 2p": 7, "H 1s": 4, "the rest": 1}, "shares_of_the_lowest_empty_state_percent": {"C 2p": 62, "N 2p": 24, "O 2p": 6, "H 1s": 4, "the rest": 4}}, "ground_state": {"method": "r²SCAN+rVV10", "program": "our DFT code", "energy_above_hull_meV_per_atom": 225, "magnetic_order": "none"}, "notes_on_the_results": {"notes": ["The remaining notes are on the crystal's structure and ground state.", "Its volume ends 8% smaller than in the measured structure from which it began. The calculation leaves out thermal and zero-point expansion."]}, "run_times": {"this_property": ["Our DFT code, r²SCAN+rVV10 single point with density of states (62 atoms, 36 k-points, 378-point k-mesh for the density of states): 99 s on 16 vCPUs (AMD EPYC)."]}}